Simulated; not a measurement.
{"film": "amorphous GeSe₂", "guest": "La", "method": "Plane-wave PAW DFT in our DFT code, at Γ, in fixed periodic cells with one added atom of the guest. Many starts were proposed by a learned potential, and r²SCAN found every structure here, with a cutoff of 330 eV, coarse grids and a held total spin. Energies are single points at those structures, with a free spin and the program's search for lower electronic states, in r²SCAN, r²SCAN+rVV10 and PBEsol at 570 eV, and in HSE06 and DD-PBE0 at 510 eV. (The cutoffs are smooth, and the program's warnings quote their upper ends, 10% higher.) Another method may prefer another site, spin or path than r²SCAN's. DD-PBE0 is PBE0 with 1/ε∞ of exact exchange, here 0.18. A full shell with a wide gap was tested for a magnetic state only in r²SCAN. There is no spin–orbit coupling, and no thermal or zero-point term. A cell's highest filled and lowest empty Kohn–Sham levels are given where they lie at the guest, shifted for its images, which can put them outside the gap.", "cells": "The film is modelled by 6 periodic cells, with no surface, which were chosen from 10 for a low energy and a wide gap. First a learned NEP potential quenched them from the melt at a median rate of about 0.5 K/ps under 0.3 GPa, and the learned PET-MAD-S 1.6 annealed those. r²SCAN, in an earlier build of our DFT code, then aged each by keeping whichever of over 100 local disturbances lowered it, and r²SCAN+rVV10 relaxed it to zero stress. This record uses 3 of them. ", "check_against_measurements": "We found no measured energy of solution or charge level to check these against. In As₂Se₃, cells with Cu, Ag or Au are stablest at −1 at mid-gap, while tracers of all three drift as about +1 in the real glass. In HSE06, +1 lies under 0.1 eV higher (4% of the gap or less). The guest's Bader charge is nearly the same at both, so the glass holds the two further electrons. Ten ions' bonds in silica, two silicate glasses and As₂Se₃ were a mean of 3.7% from those in X-ray absorption, and mostly too long, which missed our mark of 3%. The measured ions have compensating charges nearby, which these lack, and six are in a glass of another composition.", "known_errors": "Cells scatter by a median 0.14 eV, and in 10 trials another seed's first search moved the stablest energy by a mean of 0.15 eV (each about 6% of a typical one), and at worst by 0.65 eV. In cells four times as large, 9 energies at charge +1 moved by a mean of 0.02 eV (about 1%), 16 at +2 by 0.10 eV (2%), and 10 at higher charges by 0.25 eV (5%), and at worst by 0.53 eV. About a tenth of charged sites have a potential that is centred away from the guest, and can be further off. VASP's r²SCAN, at the same structures, differed from 21 energies of solution by a mean of 0.04 eV (1.5%). A search twice as hard found a site over 0.1 eV lower for 16 of 81 charges, and ended that much higher for 3. Real films have rarer and deeper sites, and other defects, than a few small cells do, and their density may differ.", "film_alone": {"atoms_in_a_cell": {"Ge": 34, "Se": 68}, "density_g_per_cm3": 4.15, "r²SCAN_permittivity_at_Γ_as_a_median_of_three_cells": {"static": 7.86, "optical": 5.7}, "flaws_summed_over_these_cells": {"Ge with 2 bonds": 5, "Ge with 3 bonds": 3, "Se with 3 bonds": 4, "Se with 1 bonds": 1}}, "definitions": "An energy of solution is that of moving one atom from its own crystal (fcc La, relaxed in each semilocal method on a dense mesh), or from the vacuum, to the lowest site found in a cell. Any electrons go to or from the middle of that method's gap. A real contact sets another Fermi level, and each eV higher adds the charge × 1 eV, so a negative energy needn't mean that the metal dissolves. A charge is the whole cell's, and needn't be the guest's oxidation state. Its images are corrected by Kumagai and Oba's scheme. Charges from 0 to +3 were tried. A learned potential relaxed over 100 starts in a cell, in its voids and its bonds, and at each charge r²SCAN relaxed the lowest few and some others. The guest replaces no atom, so a slow reaction with the film could end lower. A charge has values only if r²SCAN leaves no loose electron, hole or spin in the film in at least half of the cells, though the film's own bonds may take up or give a pair of electrons. A level under 0 or over the gap lies in a band. Two of the film's atoms count as bonded up to 0.33 Å over their covalent radii's sum, unless both are Si, Ge, B or P and they share two or more N, O or C neighbours. A bond is listed as broken or made only if their distance also changes by over 0.5 Å, and a metal's contacts with metals, Si or Ge aren't listed.", "stablest_charge_at_mid-gap": {"r²SCAN": "+1", "r²SCAN+rVV10": "+1", "PBEsol": "+1", "HSE06": "+1", "DD-PBE0": "+1"}, "its_mean_energy_of_solution_eV": {"from_its_crystal": {"r²SCAN": -4.96, "r²SCAN+rVV10": -5.12, "PBEsol": -4.68}, "from_the_free_atom": {"r²SCAN": -8.89, "r²SCAN+rVV10": -9.34, "PBEsol": -9.43, "HSE06": -8.73, "DD-PBE0": -8.68}}, "references'_moments_μB": {"the_free_atom": {"r²SCAN": 3.0, "r²SCAN+rVV10": 3.0, "PBEsol": 1.0, "HSE06": 1.0, "DD-PBE0": 1.0}}, "methods_agree_on": {"the_stablest_charge": true, "the_sign_from_its_crystal": true, "the_sign_from_the_free_atom": true}, "by_charge": {"+1": {"mean_from_its_crystal_eV": {"r²SCAN": -4.96, "r²SCAN+rVV10": -5.12, "PBEsol": -4.68}, "mean_from_the_free_atom_eV": {"r²SCAN": -8.89, "r²SCAN+rVV10": -9.34, "PBEsol": -9.43, "HSE06": -8.73, "DD-PBE0": -8.68}, "r²SCAN_lowest_sites": {"cell 1": {"from_its_crystal_eV": -5.25, "charge_correction_in_that_eV": 0.26, "film's_bonds_changed": {"broken": {"Ge–Se": 5, "Se–Se": 1}, "made": {"Ge–Ge": 1, "Ge–Se": 6}}, "neighbours_Å": "Se 3.03, Se 3.06, Se 3.09, Se 3.10, Se 3.26, Se 3.34, Se 3.39, Se 3.49", "guest's_Bader_charge_e": 1.88, "cell's_moment_μB": 0, "atoms_within_3.6_Å_of_the_guest_xyz": "Se -2.66 -0.47 1.37; Se -1.43 -2.32 -1.39; Se 0.84 -2.58 1.47; Se -0.67 2.89 0.92; Se 0.33 0.72 3.16; Se 3.24 0.36 0.76; Se -2.28 1.56 -1.98; Se 0.32 0.81 -3.38"}, "cell 2": {"from_its_crystal_eV": -4.63, "charge_correction_in_that_eV": 0.25, "film's_bonds_changed": {"broken": {"Ge–Se": 2}, "made": {"Ge–Se": 1}}, "neighbours_Å": "Se 2.96, Se 3.04, Se 3.10, Se 3.13, Se 3.17, Se 3.21, Se 3.36", "guest's_Bader_charge_e": 1.87, "cell's_moment_μB": 0, "atoms_within_3.6_Å_of_the_guest_xyz": "Se -0.96 -0.08 2.80; Se -0.57 1.36 -2.66; Se -2.98 -0.69 -0.50; Se 2.61 0.89 1.48; Se 0.05 -2.46 -2.00; Se -0.31 3.09 0.80; Se 1.83 -2.50 1.29"}, "cell 3": {"from_its_crystal_eV": -4.99, "charge_correction_in_that_eV": 0.2, "film's_bonds_changed": {"broken": {"Se–Se": 1}}, "neighbours_Å": "Se 2.92, Se 2.94, Se 2.96, Se 3.11, Se 3.17, Se 3.23, Se 3.62", "guest's_Bader_charge_e": 1.83, "cell's_moment_μB": 0, "atoms_within_3.6_Å_of_the_guest_xyz": "Se -0.86 0.67 2.70; Se -2.42 -0.93 -1.38; Se 2.07 1.63 -1.36; Se 1.32 -2.24 -1.70; Se 2.29 -0.18 2.19; Se -1.43 2.84 -0.56; Ge -1.01 -2.41 -2.42; Ge 3.42 0.99 0.35"}}}, "+3": {"mean_from_its_crystal_eV": {"r²SCAN": -2.75, "r²SCAN+rVV10": -2.93, "PBEsol": -2.72}, "mean_from_the_free_atom_eV": {"r²SCAN": -6.68, "r²SCAN+rVV10": -7.15, "PBEsol": -7.47, "HSE06": -6.55, "DD-PBE0": -6.55}, "r²SCAN_lowest_sites": {"cell 1": {"from_its_crystal_eV": -3.0, "charge_correction_in_that_eV": 1.54, "film's_bonds_changed": {"broken": {"Ge–Se": 4, "Se–Se": 1}, "made": {"Ge–Se": 6}}, "neighbours_Å": "Se 3.07, Se 3.12, Se 3.14, Se 3.20, Se 3.22, Se 3.30, Se 3.33, Se 3.33, Se 3.69", "guest's_Bader_charge_e": 1.89, "cell's_moment_μB": 0, "atoms_within_3.6_Å_of_the_guest_xyz": "Se 0.60 -2.53 1.63; Se -1.58 -2.31 -1.37; Se -2.82 -0.43 1.30; Se -0.95 2.93 0.85; Se 0.34 0.91 -3.07; Se 0.13 0.84 3.19; Se 3.15 0.42 0.98; Se 2.20 -1.63 -1.89"}, "cell 2": {"from_its_crystal_eV": -2.59, "charge_correction_in_that_eV": 1.29, "film's_bonds_changed": {"broken": {"Ge–Se": 1}, "made": {"Ge–Se": 1}}, "neighbours_Å": "Se 2.93, Se 3.07, Se 3.11, Se 3.11, Se 3.23, Se 3.33, Se 3.34, Se 3.80", "guest's_Bader_charge_e": 1.86, "cell's_moment_μB": 0, "atoms_within_3.6_Å_of_the_guest_xyz": "Se -2.85 -0.03 0.67; Se -0.13 1.86 2.44; Se 2.85 0.21 1.23; Se 0.05 -1.98 2.40; Se 1.24 2.78 -1.09; Se -1.60 -2.48 -1.54; Se -0.83 0.74 -3.15"}, "cell 3": {"from_its_crystal_eV": -2.66, "charge_correction_in_that_eV": 1.45, "film's_bonds_changed": {"broken": {"Ge–Se": 1}, "made": {"Ge–Se": 1}}, "neighbours_Å": "Se 2.83, Se 2.97, Se 3.09, Se 3.11, Se 3.13, Se 3.20, Se 3.72", "guest's_Bader_charge_e": 1.85, "cell's_moment_μB": 0, "atoms_within_3.6_Å_of_the_guest_xyz": "Se 2.26 -1.15 1.26; Se 2.15 2.05 0.01; Se -0.75 2.42 -1.77; Se -0.59 -2.25 2.07; Se 0.60 -1.06 -2.88; Se -1.21 2.42 1.71"}}}}, "charges_with_no_value": {"0": "In r²SCAN a hole lies in the film, or in a new bond between its anions, in most or all of the cells.", "+2": "In r²SCAN a hole lies in the film, or in a new bond between its anions, in most or all of the cells."}, "doubts": ["Some of these results are doubtful; see the notes after them."], "notes_on_the_results": {"doubts": ["At charge +1 in cell 1, the guest binds to or undoes a flaw of the cell's own (Ge with 2 bonds, Ge with 3 bonds, Se with 3 bonds), which may hold some of the charge, and may be rarer in a real film.", "At charge +1 in cell 1, the film ends 0.23 eV lower in r²SCAN once the guest is taken out again, and that gain isn't counted.", "At charge +1 in cell 2, the guest binds to or undoes a flaw of the cell's own (Se with 3 bonds), which may hold some of the charge, and may be rarer in a real film.", "At charge +1 in cell 3, the guest binds to or undoes a flaw of the cell's own (Se with 1 bonds), which may hold some of the charge, and may be rarer in a real film.", "At charge +3 in cell 1, the guest binds to or undoes a flaw of the cell's own (Ge with 2 bonds, Se with 3 bonds), which may hold some of the charge, and may be rarer in a real film.", "At charge +3 in cell 2, the guest binds to or undoes a flaw of the cell's own (Ge with 3 bonds), which may hold some of the charge, and may be rarer in a real film.", "At charge +3 in cell 3, the guest binds to or undoes a flaw of the cell's own (Se with 1 bonds), which may hold some of the charge, and may be rarer in a real film."]}, "run_times": ["the guest's starting places, by geometry alone, 3 runs: 8 to 11 s each on 4 vCPUs (AMD EPYC 9755).", "relaxations with a learned potential, and not DFT, 24 runs (103 atoms): 2 to 21 s each on one shared H100.", "relaxations at each charge, in r²SCAN at the searches' cutoff, in our DFT code, 3 runs (103 atoms): 134 to 198 s each on one H100.", "relaxations at each charge, in r²SCAN at the searches' cutoff, in our DFT code (103 atoms): 5,208 s on 4 vCPUs (AMD EPYC 9755).", "single points in r²SCAN, then r²SCAN+rVV10, then PBEsol, with the search for lower states, in our DFT code, 15 runs (102 to 103 atoms): 239 to 1,742 s each on 8 vCPUs (AMD EPYC, AMD EPYC 9755).", "single points in HSE06, then DD-PBE0, with the search for lower states, in our DFT code, 3 runs (102 atoms): 45 to 49 s each on one H200.", "relaxations of the film with the guest taken out, in r²SCAN at the searches' cutoff, in our DFT code, 3 runs (102 atoms): 1,029 to 1,604 s each on 4 vCPUs (AMD EPYC 9755).", "single points in r²SCAN, with the search for lower states, in our DFT code, 3 runs (102 atoms): 366 to 982 s each on 8 vCPUs (AMD EPYC 9755).", "single points in HSE06, then DD-PBE0, with the search for lower states, in our DFT code, 12 runs (103 atoms): 41 to 79 s each on one H100.", "the free atom in r²SCAN, in our DFT code (1 atoms): 119 s on 8 vCPUs (AMD EPYC).", "the free atom in r²SCAN+rVV10, in our DFT code (1 atoms): 150 s on 8 vCPUs (AMD EPYC).", "the free atom in PBEsol, in our DFT code (1 atoms): 238 s on 8 vCPUs (AMD EPYC).", "the free atom in HSE06, in our DFT code (1 atoms): 66 s on 8 vCPUs (AMD EPYC).", "the free atom in DD-PBE0, in our DFT code (1 atoms): 136 s on 8 vCPUs (AMD EPYC).", "the guest's own crystal, relaxed in r²SCAN, in our DFT code (1 atoms): 37 s on 8 vCPUs (AMD EPYC).", "the guest's own crystal, relaxed in r²SCAN+rVV10, in our DFT code (1 atoms): 22 s on 8 vCPUs (AMD EPYC).", "the guest's own crystal, relaxed in PBEsol, in our DFT code (1 atoms): 11 s on 8 vCPUs (AMD EPYC)."]}